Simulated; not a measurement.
{"material": "amorphous Si₇₀B₃₀ oxynitride with 31% N", "nominal_atomic_percent": {"B": 11.53, "N": 19.08, "O": 42.48, "Si": 26.91}, "how_its_cells_were_made": "The learned potential PET-MAD-S 1.6 cooled 6 melts of about 102 atoms (starting temperature 4100 to 4500 K) at 110 to 120 K/ps, with its pressure corrected to DFT's, to 45% of their starting temperature, and then to 300 K in a few ps. VASP, in r²SCAN+rVV10 without spin, then relaxed each glass's atoms and volume at 0 K. Springs kept the hot anions from pairing. So fast a quench leaves more disorder than a real glass has, and the composition may really crystallise or unmix.", "caution": "Some of these results are doubtful; see the notes after them.", "cell": "Number 3 of 6. One cell's values scatter about the glass's.", "atoms_in_the_cell": {"B": 12, "N": 20, "O": 44, "Si": 28}, "structure": {"method": "A learned potential's quench, last relaxed in r²SCAN+rVV10 by our DFT code.", "cubic_cell_side_angstrom": 10.837, "positions_angstrom": {"B": [[3.1, 5.74, 6.06], [7.19, 1.81, 4.07], [4.4, 9.54, 5.55], [6.02, 3.22, 9.05], [1.43, 1.45, 0.81], [8.63, 3.85, 4.57], [6.58, 2.03, 10.47], [5.76, 5.6, 2.12], [5.34, 5.36, 8.29], [2.33, 2.21, 9.54], [2.26, 3.87, 5.17], [8.86, 1.14, 8.64]], "N": [[5.67, 6.99, 1.67], [9.67, 1.73, 7.81], [9.3, 2.06, 1.83], [4.4, 8.06, 8.57], [3.11, 9.65, 6.18], [3.06, 4.3, 6.34], [7.14, 3.34, 10.02], [6.65, 8.82, 10.59], [8.03, 0.08, 9.0], [5.11, 10.57, 4.89], [7.13, 0.71, 3.11], [4.32, 1.64, 7.07], [5.47, 2.0, 9.55], [3.03, 3.34, 4.02], [5.49, 3.97, 7.94], [3.92, 8.51, 0.12], [8.99, 10.26, 0.81], [2.86, 3.39, 8.84], [9.08, 4.66, 0.89], [9.58, 4.45, 3.65]], "O": [[4.91, 8.25, 5.94], [0.57, 3.83, 1.97], [10.75, 7.84, 7.94], [8.29, 2.55, 4.32], [6.06, 2.15, 4.84], [1.34, 2.18, 10.47], [8.53, 6.38, 7.63], [2.83, 6.77, 6.91], [9.97, 6.33, 5.5], [5.13, 5.12, 3.23], [6.75, 0.58, 6.78], [0.33, 10.46, 8.3], [0.48, 6.22, 1.05], [2.93, 0.98, 9.28], [8.83, 8.52, 9.35], [0.66, 0.41, 5.93], [7.32, 7.05, 5.49], [1.28, 9.12, 4.44], [0.73, 6.69, 3.61], [6.97, 1.11, 0.53], [0.29, 8.83, 2.12], [2.52, 4.42, 0.29], [1.04, 4.45, 5.03], [8.12, 4.51, 5.67], [6.5, 4.63, 1.51], [9.92, 6.21, 9.79], [8.62, 7.31, 1.08], [5.13, 10.4, 8.99], [5.84, 6.31, 7.46], [5.15, 9.56, 2.37], [2.29, 1.88, 1.77], [2.66, 5.5, 2.4], [2.45, 0.68, 4.19], [3.35, 6.04, 4.76], [0.76, 0.29, 1.0], [0.35, 8.96, 10.44], [4.52, 5.54, 9.41], [9.14, 10.2, 6.59], [7.13, 6.05, 10.34], [6.97, 8.85, 7.39], [4.51, 1.28, 2.75], [2.92, 8.1, 2.6], [2.18, 8.68, 8.62], [2.25, 6.36, 9.64]], "Si": [[0.58, 9.01, 8.85], [1.5, 4.99, 1.41], [10.37, 0.36, 7.09], [10.77, 5.49, 4.37], [3.13, 7.71, 9.67], [6.3, 7.6, 6.61], [3.59, 4.93, 3.56], [9.77, 3.6, 2.09], [5.49, 1.09, 5.91], [8.49, 6.04, 6.04], [10.68, 9.83, 0.92], [4.35, 8.25, 1.79], [3.04, 1.81, 3.19], [4.45, 0.98, 8.71], [1.33, 8.14, 3.15], [7.71, 10.29, 7.37], [8.13, 9.7, 10.25], [3.01, 4.88, 9.7], [5.5, 0.07, 3.21], [7.52, 4.6, 0.23], [7.02, 7.32, 0.56], [8.21, 0.89, 1.65], [9.45, 7.2, 8.65], [1.84, 10.42, 5.2], [3.93, 3.31, 7.43], [9.76, 6.17, 0.56], [5.15, 9.0, 9.78], [3.36, 8.29, 7.23]]}}, "density": {"method": "The volume that VASP's r²SCAN+rVV10 gave after the learned potential's quench.", "known_error": "It was 4% from the measured density (root mean square) in 45 oxide glasses and dense films.", "g_per_cm3": 2.48}, "thermal_conductivity": {"method": "Calculated by the harmonic theory of Allen and Feldman, in r²SCAN+rVV10 without spin, by our plane-wave PAW DFT code. That relaxed the cell's atoms again at its volume, to 0.003 eV/Å, and found its force constants by perturbation theory, at 500 eV and Γ. They were interpolated to 4×4×4 wavevectors, with the long-ranged forces of the Born charges. A mode's diffusivity sums its couplings to the others by the heat flux, and we gave that sum's delta function a Gaussian's standard deviation of 1.7 meV, which is four spacings of the lower half of the modes. The modes have Bose–Einstein statistics, and the structure is frozen at every temperature. Anharmonicity, the long free paths of sound waves, any electrons' heat and a film's interfaces are left out.", "known_error": "It usually reads low, and it failed its check on films. For about 55 bulk oxide glasses at room temperature, it gave a median 0.8 of the measured value, and 0.65 to 1.1 for eight in ten. About a quarter of those were measured as diffusivities, which we multiplied by our own heat capacities. For 19 oxide and nitride films the median was 0.8 too, but that range was 0.5 to 1.6, and it predicted the changes between one laboratory's films no better than assuming none. In–Zn and In–Ga–Zn oxides read 0.45 to 0.75, and no oxide of Hf or Zr could be checked. Other temperatures are nearly unchecked, and the cold values can be much lower still, as Si₃N₄'s was at 100 K.", "at_300_k_w_per_m_k": 0.954, "along_x_y_and_z_at_300_k_w_per_m_k": [0.966, 0.977, 0.918], "by_temperature_w_per_m_k": {"100 K": 0.397, "150 K": 0.599, "200 K": 0.751, "250 K": 0.866, "300 K": 0.954, "400 K": 1.08, "500 K": 1.16, "600 K": 1.21}}, "dielectric_response": {"method": "Perturbation theory in r²SCAN+rVV10 by our DFT code, on a shifted 2×2×2 mesh, with the ions' part from the harmonic modes at Γ. One soft mode can dominate that part in a cell.", "known_error": "These weren't themselves checked against measurements. In 356 oxide cells both constants were a median 2% above those of a method in VASP, whose static constant erred by about 25% against measured oxides. That one was 1.6 to 1.8 times too high for five of nine films with much La or Zr, and only 0.4 to 0.6 of the four highest measured constants, those of Nb₂O₅, SrTa₂O₆, LaLuO₃ and a bismuth borate.", "electronic_dielectric_constant": 2.73, "static_dielectric_constant": 5.24, "mean_born_charges_e": {"B": 2.07, "N": -2.01, "O": -1.76, "Si": 3.31}}, "notes_on_the_results": {"caution": ["In this cell, as last relaxed in r²SCAN+rVV10 by our DFT code, boron has only two neighbours within 2 Å at 1 of 12 sites. The learned potential's fast quench often leaves such atoms, which a real glass needn't have. In r²SCAN+rVV10, cells with them typically have a harmonic mode at 1,800 to 2,100 cm⁻¹, which cells without them lack."]}, "run_times": ["r²SCAN+rVV10 relaxation, perturbation theory with a field and Allen–Feldman sums in our DFT code (104 atoms): 394 s on 16 vCPUs (AMD EPYC)."]}